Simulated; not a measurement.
{"guest": "Sb", "face": "NiAl(100)", "about": "Sb in place of Al, from the face inwards. That bears on whether it gathers at the face of a growing film of NiAl, or is buried in it. The face was cut from the crystal with a = 2.88 Å, with Al outermost.", "method": "Plane-wave PAW DFT in VASP 6.6.1, with its usual datasets at 450 eV. rev-vdW-DF2 made the structures, from the proposals of the learned potential PET-MAD. RPBE, BEEF-vdW and r²SCAN+rVV10 are single points on those, with all lengths scaled to each one's own lattice. The face is an ideal one, in a small cell with no other defect, and energies are electronic unless they say otherwise. The slab is Al40Ni32, 11.5 Å thick with its lowest 24 atoms held, in a cell of 0.66 nm² by 25 Å. Its k-mesh is 3×3 for structures and 4×4 shifted for energies, which are extrapolated from a Gaussian smearing of 0.2 eV, and have a dipole correction. The slab's runs have no spin, and each state was tested for a magnet from one start in rev-vdW-DF2. Against rev-vdW-DF2's, lengths are +1.3% in RPBE, +0.7% in BEEF-vdW, -0.7% in r²SCAN+rVV10. The guest is counted from SbH3 less 3/2 H2, in the gas, and the atom that it replaces from solid Al, which needn't be in equilibrium with this compound.", "search": "One Al atom was replaced in each of 3 of its planes. At each site, PET-MAD relaxed 32 starts up to 1.5 Å off the site, and DFT the lowest one or two that stayed within 2.4 Å of it and left the other atoms on theirs. Any structure in which whole planes of the film had slid was set aside, even if lower, since these values are for the unfaulted film. The guest may be lower between the atoms, on top of the face, or where a neighbour has filled the site, none of which is sought here, and nor is any barrier.", "known_errors": ["Our check against measurements, mostly quoted ones, had only lone atoms in pure metals, with no halogen and only two on a lattice site. It added the interstitials' zero-point energies. For the deepest H's energy against the enthalpy of solution in the bulk, in 14 cases (H), rev-vdW-DF2 was off by a mean 0.11 eV (24% of their mean size), and by 21% in the changes between them, which met our mark. The first figure is 42% in RPBE, 52% in BEEF-vdW and 23% in r²SCAN+rVV10. For the face's state against the deepest, beside the enthalpy of segregation, in 15 cases (C, S, Si and H), rev-vdW-DF2 was off by a mean 0.29 eV (23% of their mean size), and by 56% in the changes between them, which missed our mark. The first figure is 25% in RPBE, 25% in BEEF-vdW and 30% in r²SCAN+rVV10. Those on a lattice site were off by 0.70 eV (50%) and 0.75 eV (79%), against measurements that we had marked beforehand as weak.", "In random samples, the differences between a case's states and tops moved by a mean 0.01 eV (1% of their mean size) and at most 0.10 eV, in 174 cases, with two more k-points each way in rev-vdW-DF2. Lone atoms' formation energies then moved by a mean 0.01 eV (1% of their mean size) and at most 0.14 eV, in 171 cases. The Bader charges' grid wasn't tested.", "Our DFT code, a second code with its own datasets, differed on the energies between states and tops by a mean 0.02 eV (1% of their mean size) and at most 0.14 eV, in 122 cases, and in r²SCAN+rVV10 by a mean 0.02 eV (1% of their mean size) and at most 0.15 eV, in 122 cases. It didn't repeat the formation energies.", "On lattice sites, a larger slab moved those differences in rev-vdW-DF2 by a mean 0.11 eV (13% of their mean size) and at most 0.53 eV, in 18 cases, and the formation energies by a mean 0.09 eV (5% of their mean size) and at most 0.59 eV, in 20 cases.", "Between the atoms, a larger slab moved those differences in rev-vdW-DF2 by a mean 0.08 eV (4% of their mean size) and at most 0.37 eV, in 9 cases, and the formation energies by a mean 0.05 eV (4% of their mean size) and at most 0.20 eV, in 9 cases.", "With three times the starts, on the same potential, 1 of 119 states and 1 of 15 tops were new or over 0.05 eV lower."], "sites": [{"site_under_the_outermost_atoms_Å": 0.0, "the_guest_lies": "in the site", "formation_energy_eV": {"rev-vdW-DF2": -1.62, "RPBE": -1.23, "BEEF-vdW": -1.59, "r²SCAN+rVV10": -1.51, "range": "0.39 eV, 26% of their mean size", "signs": "agree"}, "energy_over_that_at_5.7_Å_eV": {"rev-vdW-DF2": -2.35, "RPBE": -2.4, "BEEF-vdW": -2.44, "r²SCAN+rVV10": -2.43, "range": "0.09 eV, 4% of their mean size", "signs": "agree"}, "in_rev-vdW-DF2": {"move_off_the_site_Å": 0.52, "height_over_the_clean_face's_outermost_atoms_Å": 0.52, "nearest_neighbours_Å": {"Ni": [2.74, 2.74, 2.74, 2.74], "Al": [2.99, 2.99, 2.99, 2.99]}, "bader_charge_e": -0.19, "largest_move_of_a_film_atom_Å": 0.07, "it_and_its_neighbours_Å": "Sb 0.00 0.00 0.52; Ni 0.00 2.00 -1.35; Ni -2.00 0.00 -1.35; Ni 2.00 0.00 -1.35; Ni 0.00 -2.01 -1.35; Al 2.08 -2.08 -0.01; Al 2.08 2.08 -0.01; Al -2.08 -2.08 -0.01; Al -2.08 2.08 -0.01"}}, {"site_under_the_outermost_atoms_Å": 2.9, "the_guest_lies": "in the site", "formation_energy_eV": {"rev-vdW-DF2": 0.67, "RPBE": 1.1, "BEEF-vdW": 0.79, "r²SCAN+rVV10": 0.91, "range": "0.43 eV, 50% of their mean size", "signs": "agree"}, "energy_over_that_at_5.7_Å_eV": {"rev-vdW-DF2": -0.07, "RPBE": -0.07, "BEEF-vdW": -0.06, "r²SCAN+rVV10": -0.02, "range": "0.05 eV, of values near zero", "signs": "too near zero to tell"}, "in_rev-vdW-DF2": {"move_off_the_site_Å": 0.06, "height_over_the_clean_face's_outermost_atoms_Å": -2.79, "nearest_neighbours_Å": {"Ni": [2.58, 2.58, 2.58, 2.58, 2.59, 2.6, 2.6, 2.6], "Al": [2.95, 2.95, 2.95, 2.95, 2.97, 2.98]}, "bader_charge_e": -0.07, "largest_move_of_a_film_atom_Å": 0.18, "it_and_its_neighbours_Å": "Sb 0.00 0.00 -2.79; Ni 0.00 2.08 -4.31; Ni -2.08 0.00 -4.31; Ni 2.09 0.00 -4.31; Ni 0.00 -2.09 -4.31; Ni 0.00 -2.09 -1.26; Ni 2.08 0.00 -1.25; Ni 0.00 2.08 -1.24; Ni -2.09 0.00 -1.25; Al -2.08 2.08 -2.81; Al 2.09 2.08 -2.81; Al -2.08 -2.09 -2.81; Al 2.09 -2.09 -2.81; Al 0.00 -0.01 0.17; Al 0.00 0.00 -5.77"}}, {"site_under_the_outermost_atoms_Å": 5.7, "the_guest_lies": "in the site", "formation_energy_eV": {"rev-vdW-DF2": 0.73, "RPBE": 1.16, "BEEF-vdW": 0.85, "r²SCAN+rVV10": 0.93, "range": "0.43 eV, 47% of their mean size", "signs": "agree"}, "in_rev-vdW-DF2": {"move_off_the_site_Å": 0.06, "height_over_the_clean_face's_outermost_atoms_Å": -5.67, "nearest_neighbours_Å": {"Ni": [2.55, 2.55, 2.55, 2.55, 2.56, 2.56, 2.56, 2.56], "Al": [2.93, 2.94, 2.94, 2.94, 2.95, 2.96]}, "bader_charge_e": -0.06, "largest_move_of_a_film_atom_Å": 0.14, "it_and_its_neighbours_Å": "Sb 0.00 0.00 -5.67; Ni 2.09 0.00 -4.20; Ni 0.00 2.09 -4.20; Ni 0.00 -2.09 -4.20; Ni -2.09 0.00 -4.20; Ni 0.00 -2.09 -7.15; Ni -2.09 0.00 -7.15; Ni 2.09 0.00 -7.15; Ni 0.00 2.09 -7.15; Al 0.00 0.00 -8.60; Al 2.08 -2.08 -5.68; Al -2.08 2.08 -5.68; Al -2.08 -2.08 -5.68; Al 2.08 2.08 -5.68; Al 0.00 0.00 -2.71"}}], "doubts": ["Some of these results are doubtful; see the notes after them."], "notes_on_the_results": {"doubts": ["The clean slab may be a magnet, as its test with spin gave no usable energy.", "The state at 0.0 Å may be a magnet, as its test with spin gave no usable energy.", "The state at 0.0 Å isn't the lowest that was found. A structure with the guest over 2.4 Å from the site lies 0.18 eV lower, in rev-vdW-DF2 on the structures' mesh, and such structures weren't sought for themselves."]}, "run_times": ["rev-vdW-DF2 single points on a crystal at several volumes in VASP, 2 runs (1 to 2 atoms): 364 to 381 s each on 16 vCPUs (AMD EPYC).", "RPBE single points on a crystal at several volumes in VASP, 2 runs (1 to 2 atoms): 19 to 28 s each on 16 vCPUs (AMD EPYC).", "BEEF-vdW single points on a crystal at several volumes in VASP, 2 runs (1 to 2 atoms): 347 to 385 s each on 16 vCPUs (AMD EPYC).", "r²SCAN+rVV10 single points on a crystal at several volumes in VASP, 2 runs (1 to 2 atoms): 86 to 100 s each on 16 vCPUs (AMD EPYC).", "a search with the learned potential PET-MAD, 4 runs (72 atoms): 48 to 61 s each on 16 vCPUs (AMD EPYC, Intel Xeon).", "rev-vdW-DF2 relaxation of a slab in VASP, with the learned potential PET-MAD choosing the steps, 6 runs (72 atoms): 341 to 746 s each on 16 vCPUs (AMD EPYC, Intel Xeon).", "rev-vdW-DF2 single point on a slab in VASP, with Bader's charges by critic2, 4 runs (72 atoms): 355 to 515 s each on 16 vCPUs (AMD EPYC, Intel Xeon).", "RPBE, BEEF-vdW and r²SCAN+rVV10 single points on a slab in VASP, 4 runs (72 atoms): 2,015 to 3,798 s each on 16 vCPUs (AMD EPYC, Intel Xeon).", "rev-vdW-DF2 test for spin in VASP, 4 runs (72 atoms): 4,221 to 5,865 s each on 16 vCPUs (AMD EPYC).", "rev-vdW-DF2 relaxation of a molecule, and its single points in four functionals, in VASP, 2 runs (2 to 4 atoms): 132 to 213 s each on 16 vCPUs (AMD EPYC)."]}